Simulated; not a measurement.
{"formula": "TiVSe3", "space_group": "R-3", "property": "band gap and magnetic moments under pressure", "method": {"name": "r²SCAN, from cells of slightly less and more volume with the shape and atoms relaxed, at 0 K", "program": "dft", "known_error": "In our tests of r²SCAN on nine mostly stiff crystals without moments, the gap's dE/d ln V was on average 1.0 eV from the measured one and its dE/dP 7 meV per GPa, though a soft crystal's error per GPa can be many times that, and those tests say nothing of a magnet's slopes."}, "notes": ["The remaining notes are on the crystal's structure and ground state.", "r²SCAN can choose the wrong magnetic order, or give one to a crystal that really has none."], "caution": "The crystal's structure or ground state is in some doubt; see the notes after the results.", "values": {"gap_slope_with_pressure_meV_per_GPa": -39.9, "gap_slope_with_log_volume_eV": 2.91, "least_direct_gap_slope_with_log_volume_eV": 2.74, "log_moment_slope_with_log_volume": 0.85, "hydrostatic_bulk_modulus_GPa": 72.8}, "structure": {"cell": {"a": 6.389, "c": 17.527}, "sites": [["Ti", "6c", 0, 0, 0.1685], ["V", "6c", 0, 0, 0.3366], ["Se", "18f", -0.0042, 0.3262, 0.2495]], "relaxed_in": "r²SCAN", "starting_structure": "a calculated one from the Alexandria database"}, "ground_state": {"method": "r²SCAN", "program": "dft", "energy_above_hull_meV_per_atom": 44, "band_gap_eV": 0.27, "magnetic_order": "antiferromagnetic"}, "notes_on_the_results": {"notes": ["With 1% less and more volume (steps of 0.01 in ln V), and the shape and atoms relaxed, in the same magnetic order, the pressure changes by +0.74 and −0.71 GPa, which is a bulk modulus of 72.8 GPa. Each 1% of volume changes a by 0.36% and c by 0.28%.", "The r²SCAN gap changes by −29 meV when squeezed and by +29 meV when stretched, so dE/d ln V is 2.91 eV and dE/dP is −39.9 meV per GPa.", "The least direct gap changes by −27 meV when squeezed and by +27 meV when stretched, so its dE/d ln V is 2.74 eV and its dE/dP is −37.6 meV per GPa.", "The integral of the spin density's size, which is 0.57 μB per atom, changes by −0.86% when squeezed and by +0.84% when stretched, so d ln m/d ln V is 0.85.", "The remaining notes are on the crystal's structure and ground state.", "Calculated moments can open a gap as narrow as this crystal's in one that is really a metal, as r²SCAN's do in TaSe₂, though a real gap may also be wider."]}, "run_times": {"this_property": ["r²SCAN relaxation in a fixed cell, 5 runs (20 atoms, 108 k-points, spin-polarised): from 18 s (1 step) to 59 s (4 steps) on 16 vCPUs (Intel Xeon), summing to 3.2 min.", "r²SCAN single point with band energies, 3 runs (20 atoms, 108 k-points, spin-polarised): from 42 s to 67 s (both of those: bands at 80 k-points) on 16 vCPUs, summing to 2.8 min.", "Together these used 97 vCPU-minutes."]}}